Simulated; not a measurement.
{"series": "Ions by the loss of CO from RuF(CO)ₙ, in the gas", "what_changes": "the number of CO ligands, n", "about": "These values are gathered from the members' own records, and the series may have further members that aren't given here. A pair of members is compared in the methods that have both. The methods disagree on it if two put it in opposite orders, each by more than any stated margin, and it's otherwise too close to tell if one is within that margin. Signs are counted likewise. A percentage is null where the mean size is within the margin. Agreement between methods doesn't show that they're right.", "quantities": [{"quantity": "the threshold at 0 K of dissociative ionisation, in eV", "methods_and_checks": ["A threshold is the least energy that an electron has to bring for the parts at rest, with no barrier or resonance calculated, and a negative one means that the step gives out energy. Single points in PySCF, in a triple-zeta basis with diffuse functions (quadruple zeta for CCSD(T)), on ωB97X-D3(BJ) structures, with a shared spin–orbit shift and, unless the value is vertical, zero-point energy. A member may never have been made. Each ion has the lowest form that any start reached. Other isomers weren't searched for, and may lie lower. The check that follows covers only the members that are marked as within it. On 16 measured thresholds of dissociative ionisation (of halomethanes, three hydrides and three carbonyls), ωB97M-V is off by a mean of 0.25 eV (2.1%), which passes the limit of 3% that was set beforehand, as do its trends."], "members": [{"member": "e⁻ + RuF(CO) → RuF⁺ + CO + 2 e⁻", "ωB97M-V": 9.99, "PBE0-D3(BJ)": 10.39, "r²SCAN-D4": 10.62, "B2GP-PLYP-D3(BJ)": 10.32, "CCSD(T)": 10.19}, {"member": "e⁻ + RuF(CO)2 → RuF(CO)⁺ + CO + 2 e⁻", "note": "ωB97M-V is 0.42 eV from CCSD(T) for this value, so the main value is unsure. The quintet of RuF(CO)⁺ lies too close to its triplet to be sure of its spin.", "ωB97M-V": 10.63, "PBE0-D3(BJ)": 11.15, "r²SCAN-D4": 11.43, "B2GP-PLYP-D3(BJ)": 11.32, "CCSD(T)": 11.06}, {"member": "e⁻ + RuF(CO)3 → RuF(CO)2⁺ + CO + 2 e⁻", "note": "The triplet of RuF(CO)2⁺ lies too close to its singlet to be sure of its spin.", "ωB97M-V": 10.01, "PBE0-D3(BJ)": 10.36, "r²SCAN-D4": 10.45, "B2GP-PLYP-D3(BJ)": 10.47, "CCSD(T)": 10.25}, {"member": "e⁻ + RuF(CO)4 → RuF(CO)3⁺ + CO + 2 e⁻", "ωB97M-V": 8.9, "PBE0-D3(BJ)": 9.16, "r²SCAN-D4": 9.27, "B2GP-PLYP-D3(BJ)": 9.25}], "agreement": {"margin": 0.05, "all methods": {"on_each_member's_sign": {"agree": 4, "disagree": 0}, "on_each_pair's_order": {"agree": 5, "disagree": 1}}, "PBE0-D3(BJ) against ωB97M-V": {"on_each_member's_sign": {"agree": 4, "disagree": 0}, "on_each_pair's_order": {"agree": 5, "disagree": 0, "too_close_to_tell": 1}, "mean_difference": 0.382, "mean_absolute_difference_as_percent_of_the_mean_size": 3.9, "mean_absolute_difference_in_changes_between_members_as_percent_of_their_mean_size": 15.9}, "r²SCAN-D4 against ωB97M-V": {"on_each_member's_sign": {"agree": 4, "disagree": 0}, "on_each_pair's_order": {"agree": 5, "disagree": 0, "too_close_to_tell": 1}, "mean_difference": 0.56, "mean_absolute_difference_as_percent_of_the_mean_size": 5.7, "mean_absolute_difference_in_changes_between_members_as_percent_of_their_mean_size": 28.4}, "B2GP-PLYP-D3(BJ) against ωB97M-V": {"on_each_member's_sign": {"agree": 4, "disagree": 0}, "on_each_pair's_order": {"agree": 5, "disagree": 0, "too_close_to_tell": 1}, "mean_difference": 0.458, "mean_absolute_difference_as_percent_of_the_mean_size": 4.6, "mean_absolute_difference_in_changes_between_members_as_percent_of_their_mean_size": 22.8}, "CCSD(T) against ωB97M-V": {"on_each_member's_sign": {"agree": 3, "disagree": 0}, "on_each_pair's_order": {"agree": 2, "disagree": 0, "too_close_to_tell": 1}, "mean_difference": 0.29, "mean_absolute_difference_as_percent_of_the_mean_size": 2.8, "mean_absolute_difference_in_changes_between_members_as_percent_of_their_mean_size": 35.9}}}, {"quantity": "the threshold at 0 K of dissociative attachment, with the electron on what remains, in eV", "methods_and_checks": ["A threshold is the least energy that an electron has to bring for the parts at rest, with no barrier or resonance calculated, and a negative one means that the step gives out energy. Single points in PySCF, in a triple-zeta basis with diffuse functions (quadruple zeta for CCSD(T)), on ωB97X-D3(BJ) structures, with a shared spin–orbit shift and, unless the value is vertical, zero-point energy. A member may never have been made. Each ion has the lowest form that any start reached. Other isomers weren't searched for, and may lie lower. Thresholds of attachment aren't checked against measurements."], "members": [{"member": "e⁻ + RuF(CO) → RuF⁻ + CO", "ωB97M-V": 0.55, "PBE0-D3(BJ)": 0.93, "r²SCAN-D4": 1.01, "B2GP-PLYP-D3(BJ)": 0.79, "CCSD(T)": 0.49}, {"member": "e⁻ + RuF(CO)2 → RuF(CO)⁻ + CO", "ωB97M-V": -0.12, "PBE0-D3(BJ)": 0.15, "r²SCAN-D4": 0.3, "B2GP-PLYP-D3(BJ)": -0.02, "CCSD(T)": -0.13}, {"member": "e⁻ + RuF(CO)3 → RuF(CO)2⁻ + CO", "note": "ωB97M-V is 0.42 eV from CCSD(T) for this value, so the main value is unsure.", "ωB97M-V": -1.32, "PBE0-D3(BJ)": -1.32, "r²SCAN-D4": -1.38, "B2GP-PLYP-D3(BJ)": -1.9, "CCSD(T)": -1.74}, {"member": "e⁻ + RuF(CO)4 → RuF(CO)3⁻ + CO", "ωB97M-V": -1.58, "PBE0-D3(BJ)": -1.58, "r²SCAN-D4": -1.64, "B2GP-PLYP-D3(BJ)": -2.03}], "agreement": {"margin": 0.05, "all methods": {"on_each_member's_sign": {"agree": 3, "disagree": 1}, "on_each_pair's_order": {"agree": 6, "disagree": 0}}, "PBE0-D3(BJ) against ωB97M-V": {"on_each_member's_sign": {"agree": 3, "disagree": 1}, "on_each_pair's_order": {"agree": 6, "disagree": 0}, "mean_difference": 0.163, "mean_absolute_difference_as_percent_of_the_mean_size": 18.2, "mean_absolute_difference_in_changes_between_members_as_percent_of_their_mean_size": 18.6}, "r²SCAN-D4 against ωB97M-V": {"on_each_member's_sign": {"agree": 3, "disagree": 1}, "on_each_pair's_order": {"agree": 6, "disagree": 0}, "mean_difference": 0.19, "mean_absolute_difference_as_percent_of_the_mean_size": 28.0, "mean_absolute_difference_in_changes_between_members_as_percent_of_their_mean_size": 26.9}, "B2GP-PLYP-D3(BJ) against ωB97M-V": {"on_each_member's_sign": {"agree": 3, "disagree": 0, "too_close_to_tell": 1}, "on_each_pair's_order": {"agree": 6, "disagree": 0}, "mean_difference": -0.172, "mean_absolute_difference_as_percent_of_the_mean_size": 38.4, "mean_absolute_difference_in_changes_between_members_as_percent_of_their_mean_size": 39.7}, "CCSD(T) against ωB97M-V": {"on_each_member's_sign": {"agree": 3, "disagree": 0}, "on_each_pair's_order": {"agree": 3, "disagree": 0}, "mean_difference": -0.163, "mean_absolute_difference_as_percent_of_the_mean_size": 24.6, "mean_absolute_difference_in_changes_between_members_as_percent_of_their_mean_size": 21.9}}}]}